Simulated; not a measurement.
{"formula": "Y4Cu2Ga5", "space_group": "P2/m", "property": "relaxed structure and formation energy", "method": {"name": "r²SCAN", "program": "dft", "known_error": "On alloys and other crystals with few anions or none in our tests, it missed measured formation enthalpies by 0.05 eV per atom and volumes by 1.5% on average. Its competing phases and elements may have used any of our builds. Put on one zero, their energies agreed within 0.13 meV per atom in nine of ten, but about one magnetic run in fifty ended in another state."}, "notes": ["DFT took every step of the relaxation. No distortion of lower symmetry was looked for, except any that an order of spins or orbitals brings, so the crystal may be unstable against one.", "The hull is built from a list of measured and predicted phases of these elements, in the same method. Most of those were relaxed by a learned potential and then loosely by DFT, which in a few left the potential's cell as it was.", "In our tests the cohesive energies of 22 transition metals missed by 0.4 eV per atom on average, and a compound carries its elements' errors in proportion.", "The states at the Fermi level are averaged over about 0.1 eV.", "A label such as Y1 counts that element's sites, in the structure's order.", "The formation energy is relative to hcp Y (ferromagnetic in r²SCAN, unlike the real metal; the moments lower that metal by about 40 meV per Y atom), fcc Cu and α-Ga.", "Our list of phases has no other structure of this formula, so none was compared."], "caution": "Some of these results are doubtful; see the notes after them.", "structure": {"cell": {"a": 6.965, "b": 3.642, "c": 8.979, "beta": 94.48}, "sites": [["Y", "2m", 0.2438, 0, 0.5656], ["Y", "2m", 0.3183, 0, 0.1243], ["Cu", "2n", 0.4348, 0.5, 0.3668], ["Ga", "1b", 0, 0.5, 0], ["Ga", "2n", 0.0601, 0.5, 0.3028], ["Ga", "2n", 0.3158, 0.5, 0.8388]], "relaxed_in": "r²SCAN", "before_relaxation": {"source": "a guess, made by putting other elements into a known structure and scaling its cell", "space_group": "P2/m", "cell": {"a": 7.438, "b": 3.324, "c": 9.119, "beta": 94.45}, "sites": [["Y", "2m", 0.2859, 0, 0.5675], ["Y", "2m", 0.3078, 0, 0.1486], ["Cu", "2n", 0.4261, 0.5, 0.3708], ["Ga", "1b", 0, 0.5, 0], ["Ga", "2n", 0.0436, 0.5, 0.334], ["Ga", "2n", 0.3485, 0.5, 0.858]]}}, "values": {"formation_energy_eV_per_atom": -0.495, "energy_above_hull_meV_per_atom": 172, "cohesive_energy_eV_per_atom": 3.99, "band_gap_eV": 0.0, "states_at_fermi_level_per_eV_per_atom": 0.65, "unenhanced_sommerfeld_coefficient_mJ_per_K2_per_mol_of_atoms": 1.53, "density_g_per_cm3": 6.08, "volume_Å3_per_atom": 20.65, "magnetic_order": "none", "dimensions_of_bonding": 3, "is_polar": false, "nearest_neighbours_Å": {"Cu–Cu": 2.49, "Cu–Ga": 2.63, "Ga–Ga": 2.72, "Y–Cu": 2.91}, "neighbours": {"Y1": "4 Cu (2 at 2.91 and 2 at 2.94 Å), 6 Ga (2 at 3.07, 2 at 3.10 and 2 at 3.17 Å) and 3 Y (1 at 3.51 and 2 at 3.64 Å)", "Y2": "2 Cu at 2.91 Å, 8 Ga at 3.02 to 3.14 Å and 3 Y (1 at 3.50 and 2 at 3.64 Å)", "Cu": "1 Cu at 2.49 Å, 2 Ga at 2.63 Å and 6 Y (4 at 2.91 and 2 at 2.94 Å)", "Ga1": "4 Ga (2 at 2.72 and 2 at 2.73 Å) and 4 Y at 3.02 Å", "Ga2": "1 Cu at 2.63 Å, 2 Ga at 2.72 and 2.82 Å and 6 Y (2 at 3.09, 2 at 3.10 and 2 at 3.17 Å)", "Ga3": "1 Cu at 2.63 Å, 2 Ga at 2.73 and 2.82 Å and 6 Y (2 at 3.07, 2 at 3.13 and 2 at 3.14 Å)"}, "lowest_mixture_of_other_formulas": [{"formula": "YCuGa", "space_group": "Pnma", "share_of_atoms": 0.545, "formation_energy_eV_per_atom": -0.58, "structure_is_from": "Alexandria"}, {"formula": "YGa2", "space_group": "P6/mmm", "share_of_atoms": 0.273, "formation_energy_eV_per_atom": -0.773, "structure_is_from": "the Materials Project"}, {"formula": "YGa", "space_group": "Cmcm", "share_of_atoms": 0.182, "formation_energy_eV_per_atom": -0.764, "structure_is_from": "the Materials Project"}], "energy_above_that_mixture_meV_per_atom": 172, "lower_form_from_a_second_start": {"space_group": "P2/m", "cell": {"a": 6.758, "b": 4.321, "c": 7.935, "beta": 89.18}, "sites": [["Y", "2m", 0.2325, 0, 0.6246], ["Y", "2m", 0.2863, 0, 0.1433], ["Cu", "2n", 0.4449, 0.5, 0.3657], ["Ga", "1b", 0, 0.5, 0], ["Ga", "2n", 0.0928, 0.5, 0.3583], ["Ga", "2n", 0.3627, 0.5, 0.8838]]}}, "notes_on_the_results": {"notes": ["Started from a learned potential's guess instead, DFT relaxes the crystal into another form, with space group P2/m and 21.06 Å³ per atom, which is 33 meV per atom lower, and which the energy above the hull doesn't count.", "Neighbours in that form: Y1 has 4 Cu (2 at 3.07 and 2 at 3.30 Å) and 6 Ga (2 at 3.08, 2 at 3.12 and 2 at 3.18 Å). Y2 has 2 Cu at 3.00 Å, 8 Ga at 3.02 to 3.21 Å and 1 Y at 3.65 Å. Cu has 1 Cu at 2.27 Å, 2 Ga at 2.35 and 2.38 Å and 6 Y (2 at 3.00, 2 at 3.07 and 2 at 3.30 Å). Ga1 has 4 Ga (2 at 2.61 and 2 at 2.92 Å, the nearest two 180° apart) and 4 Y at 3.13 Å. Ga2 has 1 Cu at 2.38 Å, 2 Ga at 2.56 and 2.92 Å and 6 Y (2 at 3.04, 2 at 3.08 and 2 at 3.18 Å). Ga3 has 1 Cu at 2.35 Å, 2 Ga at 2.61 and 2.64 Å and 6 Y (2 at 3.02, 2 at 3.12 and 2 at 3.21 Å).", "The other values and the later notes are of the crystal, and not of that form.", "No lower state came from starting with parallel or opposed spins."]}, "run_times": {"relaxation_and_ground_state": ["The learned potential PET-MAD, first guess at the structure, which DFT may not use (11 atoms): 14 s on 4 vCPUs (Intel Xeon).", "r²SCAN single point, 8 runs (11 atoms): from 13 s (144 k-points, light settings) to 37 s (48 k-points, spin-polarised) on 4 vCPUs (Intel Xeon), summing to 2.8 min.", "r²SCAN single point, 18 runs: from 5 s (11 atoms, 144 k-points, spin-polarised, light settings) to 44 s (22 atoms, 72 k-points, spin-polarised, light settings) on 16 vCPUs, summing to 4.4 min.", "r²SCAN relaxation, 5 runs (11 atoms): from 4 s (72 k-points, 2 steps) to 28 s (378 k-points, 4 steps) on 16 vCPUs, summing to 66 s.", "r²SCAN single point with band energies (11 atoms, 210 k-points, bands at 274 k-points): 23 s on 16 vCPUs (Intel Xeon).", "Together these used 1.8 vCPU-hours."]}}